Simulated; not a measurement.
{"formula": "Pd4CuAgAu2", "space_group": "P4/mmm", "property": "optical response and colour of a metal", "method": {"name": "r²SCAN", "program": "dft", "known_error": "In our tests on 21 metals, its reflectance near 633 nm missed the measured one by 4 percentage points in the median, but by 19 to 28 in copper, TiN and AuAl₂, and in an earlier test by 38 in VN."}, "notes": ["The spectrum is that of independent particles, without local fields or spin–orbit coupling. The free electrons' damping isn't calculated, but taken as 0.1 eV. The transitions between bands are smeared by 0.1 eV, and their lifetimes, which would smooth peaks and dips, are left out.", "A reflectance is a flat surface's at normal incidence, and the colour is that of its mirror reflection in daylight. They and ε are means over polarisations. The film is free-standing and has that mean ε, and the sunlight is AM1.5G. The sphere is far smaller than the wavelength, and a value for a range is a mean over photon energy.", "r²SCAN puts the filled d bands of Au too high, so any transitions from them begin too low, in a true metal by some tenths of an eV.", "The lowest plasmon is taken as the first energy at which ε₁ rises through zero with an ε₂ under 2, or under 5 if that zero is sharp."], "caution": "The crystal's structure or ground state is in some doubt; see the notes after the results.", "structure": {"cell": {"a": 3.968, "c": 7.847}, "sites": [["Pd", "4i", 0, 0.5, 0.2414], ["Cu", "1a", 0, 0, 0], ["Ag", "1d", 0.5, 0.5, 0.5], ["Au", "1b", 0, 0, 0.5], ["Au", "1c", 0.5, 0.5, 0]], "relaxed_in": "r²SCAN", "starting_structure": "a calculated one from the Alexandria database"}, "values": {"unscreened_plasma_energy_of_free_electrons_eV": 5.67, "least_unscreened_plasma_energy_over_polarisations_eV": 5.58, "polarisation_of_plasmon_and_onset": "none, as they are those of the mean ε", "lowest_plasmon_eV": null, "interband_onset_eV": null, "reflectance_percent": {"450 nm": 51, "550 nm": 58, "633 nm": 62, "650 nm": 62}, "permittivity_at_633_nm": {"ε1": -8.1, "ε2": 17}, "interband_ε2": {"0.5 eV": 61, "0.75 eV": 34, "1 eV": 28, "1.25 eV": 24, "1.5 eV": 20, "2 eV": 16, "3 eV": 11, "5 eV": 5.2}, "plasmonic_quality_−ε1/ε2_at_633_nm": 0.49, "colour_CIELAB": {"L*": 81, "a*": 1, "b*": 7, "C*": 7}, "sunlight_absorbed_by_an_opaque_piece_percent": 34, "daylight_through_a_10_nm_film_percent": 30, "width_of_hyperbolic_range_eV": 0.0, "absorption_of_a_small_sphere_in_water_um2_per_um3": {"400 to 700 nm": 21, "700 to 1350 nm": 5.1}, "mean_interband_ε2_from_800_to_2500_nm": 30}, "ground_state": {"method": "r²SCAN", "program": "dft", "energy_above_hull_meV_per_atom": 21, "magnetic_order": "none"}, "notes_on_the_results": {"notes": ["The free electrons' plasma energy is 5.67 eV (5.6 across c and 5.8 along c). The mean ε₁ first rises through zero at 6.92 eV, but with an ε₂ of 3.1 that is too damped to count as a plasmon. With such a loss a zero counts only if its width is under a fifth of its energy, and this one's width is more than that energy. The mean ε has no plasmon up to 24 eV.", "The mean ε₂ of the transitions between bands is already over 1 at 0.3 eV, the lowest energy that is looked at, so no onset is given.", "The absorption of a small sphere of it in water has no strong, clear peak between 0.5 and 5 eV, but rises to 90 μm² per μm³ by 5 eV. The sphere's plasmon needs ε₁ near −3.5 and a small ε₂.", "From 6.83 eV to 7.06 eV, ε₁ is negative for one polarisation and positive for another. But to count as hyperbolic it has to be larger in size than ε₂ in both, and no such range is 0.05 eV wide. Within that stretch it comes nearest at 6.96 eV, where ε is 0.07 + 3.2i across c and −0.06 + 2.9i along c.", "The remaining notes are on the crystal's structure and ground state.", "The crystal's relaxation moved far from the starting structure."]}, "run_times": {"this_property": ["r²SCAN single point with independent-particle optics (8 atoms, 486 k-points, 134 bands, k·p interpolation between the k-points): 2.0 min on 4 vCPUs (AMD EPYC)."]}}